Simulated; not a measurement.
{"formula": "(VO)2(C2O4)(OH)2·2H2O", "space_group": "P-1", "property": "dielectric response", "method": {"name": "r²SCAN+U+rVV10 (U = 1 eV on V) finite displacements for the vibrations and the Born charges, by forces and Berry phases, and HSE06 perturbation theory for the electronic permittivity, at 0 K, in its magnetic order", "program": "dft", "known_error": "In our tests of this method on magnetic insulators in which HSE06 gave a value, most of them with a U, the electronic permittivity was typically 5% from the measured one (12 crystals, whose mean errors reached 10%), and the static one typically 7% (15, many measured at room temperature, whose mean errors reached 21%), but no tested crystal was molecular or hydrogen-bonded or was made of layers or chains."}, "notes": ["Perturbation theory here doesn't take r²SCAN with spin, so the electronic permittivity is HSE06's, on the same structure.", "Harmonic stretches of bonds to H lie several per cent above the real ones.", "Any group that turns in the real crystal, and would add to the static permittivity, is held here in one orientation.", "The indices and the reflectance, at normal incidence, hold well below the gap and above the vibrations, and the polarisability is by Clausius and Mossotti's relation. A single permittivity is a mean over directions, and the single index and the reflectance follow from the mean electronic permittivity. The principal indices are listed lowest first, and the birefringence is their spread.", "Tensors have x along a and y in the plane of a and b, and a Born tensor is that of the atom at its site's listed position, with a row for each direction of the field. An element's sites are numbered in the structure's order.", "The listed frequencies are harmonic, at Γ and transverse, with each degenerate set given once. Stability away from Γ wasn't calculated.", "The remaining notes are on the crystal's structure and ground state.", "r²SCAN+U+rVV10 can choose the wrong magnetic order, or give one to a crystal that really has none.", "A U can give moments to a compound with one d electron that really has none, as it does the metal SrVO₃, and VO₂, whose ions really pair."], "caution": "The crystal's structure or ground state is in some doubt; see the notes after the results.", "structure": {"cell": {"a": 5.114, "b": 5.582, "c": 7.134, "alpha": 76.1, "beta": 69.3, "gamma": 76.23}, "sites": [["V", "2i", 0.0584, 0.2089, 0.3122], ["H", "2i", 0.1666, 0.6378, 0.2936], ["H", "2i", 0.2351, 0.125, 0.6317], ["H", "2i", 0.4642, 0.4544, 0.2744], ["C", "2i", 0.4034, 0.0557, 0.9343], ["O", "2i", 0.064, 0.1283, 0.5972], ["O", "2i", 0.1649, 0.1743, 0.017], ["O", "2i", 0.241, 0.6101, 0.6668], ["O", "2i", 0.2898, 0.4902, 0.2343], ["O", "2i", 0.5024, 0.0187, 0.7537]], "relaxed_in": "r²SCAN+U+rVV10 (U = 1 eV on V)", "starting_structure": "a calculated one from the Materials Cloud three-dimensional crystals database, as copied in the data set Massive Atomic Diversity"}, "values": {"static_permittivity": 5.49, "electronic_permittivity": 2.93, "ionic_permittivity": 2.56, "refractive_index": 1.71, "principal_refractive_indices": [1.585, 1.693, 1.849], "birefringence": 0.264, "reflectance_below_the_gap": 0.069, "electronic_polarisability_Å3_per_formula_unit": 17.0, "static_permittivity_tensor": [[5.62, -0.65, -0.18], [-0.65, 5.64, 0.77], [-0.18, 0.77, 5.2]], "electronic_permittivity_tensor": [[2.95, -0.36, -0.12], [-0.36, 2.85, 0.25], [-0.12, 0.25, 3.0]], "born_charges_e": [{"site": "V", "mean": 3.33, "tensor": [[3.26, -0.43, -0.37], [-0.37, 3.38, 0.09], [-0.43, 0.16, 3.36]]}, {"site": "H1", "mean": 0.71, "tensor": [[0.3, -0.16, -0.09], [-0.39, 1.31, 0.44], [-0.17, 0.32, 0.52]]}, {"site": "H2", "mean": 0.67, "tensor": [[1.15, -0.08, 0.33], [0.02, 0.35, 0.08], [0.61, -0.01, 0.53]]}, {"site": "H3", "mean": 0.8, "tensor": [[1.63, -0.3, 0.24], [-0.4, 0.4, -0.08], [0.06, 0, 0.38]]}, {"site": "C", "mean": 1.65, "tensor": [[1.23, -0.6, -0.46], [-0.68, 1.29, 0.87], [-0.79, 1.13, 2.44]]}, {"site": "O1", "mean": -1.55, "tensor": [[-1.26, -0.23, -0.2], [-0.17, -1.61, -0.04], [-0.37, 0.16, -1.8]]}, {"site": "O2", "mean": -1.29, "tensor": [[-1.08, 0.5, 0.27], [0.61, -1.01, -0.55], [0.75, -0.9, -1.77]]}, {"site": "O3", "mean": -1.46, "tensor": [[-2.22, 0.92, -0.02], [1.0, -1.45, -0.1], [0.09, -0.12, -0.72]]}, {"site": "O4", "mean": -1.3, "tensor": [[-1.58, -0.15, 0.09], [-0.02, -1.62, 0.03], [0.22, -0.12, -0.71]]}, {"site": "O5", "mean": -1.57, "tensor": [[-1.43, 0.52, 0.22], [0.39, -1.05, -0.74], [0.03, -0.62, -2.23]]}], "infrared_active_frequencies_cm-1": [166, 177, 184, 213, 220, 240, 293, 339, 353, 421, 463, 474, 510, 528, 636, 782, 834, 881, 953, 993, 1016, 1358, 1635, 1659, 3168, 3171, 3367], "permittivity_that_each_adds": [0.26, 0.08, 0.07, 0.05, 0.28, 0.14, 0.12, 0.06, 0.31, 0.07, 0.14, 0.08, 0.13, 0.09, 0.04, 0.05, 0.06, 0.07, 0.04, 0.12, 0.05, 0.01, 0.0, 0.1, 0.03, 0.07, 0.03], "other_optical_frequencies_cm-1": [91, 150, 169, 193, 201, 218, 243, 263, 314, 344, 351, 448, 494, 526, 542, 615, 649, 835, 852, 881, 928, 977, 1016, 1039, 1473, 1631, 1655, 3163, 3175, 3373], "highest_polar_longitudinal_frequency_cm-1": 3441}, "ground_state": {"method": "r²SCAN+U+rVV10", "program": "dft", "energy_above_hull_meV_per_atom": 37, "magnetic_order": "antiferromagnetic", "kind_of_order_is_decided_in_this_method": false}, "notes_on_the_results": {"notes": ["Of the 2.56 that the ions add to the mean permittivity, 0.31 comes from the vibration at 353 cm⁻¹ (kinetic energy 64% O and 29% V), 0.28 from that at 220 cm⁻¹ (69% O and 22% V) and 0.26 from that at 166 cm⁻¹ (83% O and 13% C). The polar vibrations' mean frequency, weighted by what each adds and taken over inverse squares, is 289 cm⁻¹.", "The lowest optical vibration's kinetic energy is 67% O and 30% V, and the highest one's 94% H.", "The structure's symmetry forbids piezoelectricity.", "For comparison, the crystal was relaxed again and calculated wholly in PBEsol, with a U of 2.4 eV on V, without dispersion forces. Its volume there is 3.5% larger. Its gap on the k-mesh is then 2.33 eV. That gives a mean electronic permittivity of 3.22 and a static one of 5.93, with the lowest vibration at 94 cm⁻¹. That relaxation, and any run in PBEsol with phonons or Berry phases, count in this record's times, but not in its values.", "The remaining notes are on the crystal's structure and ground state.", "The magnetic order is undecided, since the lowest states are too close to rank with confidence.", "The gap depends on the order: in r²SCAN+U+rVV10 and on the same k-points, another state, with a net moment of 1.0 μB per formula unit, has a gap that is 0.11 eV narrower."]}, "run_times": {"this_property": ["r²SCAN+U+rVV10 finite-difference Γ-point phonons with their ground state (40 atoms, 50 k-points, spin-polarised): 17 min on 16 vCPUs (AMD EPYC).", "r²SCAN+U+rVV10 single point with Berry-phase polarisation, 61 runs (40 atoms, 108 k-points, spin-polarised): 15 s to 2.4 min each on 16 vCPUs, summing to 67 min.", "HSE06 single point (40 atoms, 16 k-points, spin-polarised): 7.2 min on 16 vCPUs (Intel Xeon).", "HSE06 DFPT permittivity and Born charges with their ground state (40 atoms, 16 k-points, further k-points of its own for the field's response, spin-polarised): 13 min on 32 vCPUs (Intel Xeon).", "PBEsol+U single point, 2 runs (40 atoms, 32 k-points, spin-polarised): 8 to 19 s each on 16 vCPUs.", "PBEsol+U search for the lowest filling of the orbitals (40 atoms, 9 k-points, spin-polarised, light settings): 22 s on 4 vCPUs (Intel Xeon).", "PBEsol+U relaxation, 2 runs (40 atoms, spin-polarised): 19 s (32 k-points, 10 steps) and 25 s (112 k-points, 2 steps) on 16 vCPUs (AMD EPYC).", "PBEsol+U single point with band energies, 2 runs (40 atoms, 112 k-points, spin-polarised): 36 s (bands at 107 k-points) and 36 s (bands at 46 k-points) on 16 vCPUs.", "PBEsol+U DFPT Γ-point phonons, permittivity and Born charges with their ground state (40 atoms, 40 k-points, further k-points of its own for the field's response, spin-polarised): 3.3 min on 16 vCPUs (Intel Xeon).", "Together these used 33 vCPU-hours."]}}